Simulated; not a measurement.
{"formula": "Sc2Pd2BiSb", "space_group": "Pm", "property": "orbital make-up of the electronic states", "method": {"name": "r²SCAN, with Löwdin's projections of the states", "program": "our DFT code", "known_error": "In our tests on 61 crystals, our DFT code and VASP agreed within 0.05 eV on a centre and 1 point on a share nine times in ten, but another choice of orbitals often changes a share by 10 to 60% of itself, and typically moves a centre by 0.1 eV, or by 0.3 for an early metal's d and 0.7 for a metal's p."}, "notes": ["Our DFT code projects the states on free atoms' orbitals, made orthogonal by Löwdin's method, and our own script averages over energy, so counts and shares are approximate.", "A shell's centre is the mean energy of the middle 80% of its filled states, over all its element's atoms, and its marks are the means around their 10% and 90% points. Its count includes its share of the bonds, so a formally empty shell has one too.", "Energies are from the valence-band top, and states are counted down to −12 eV, or −17 for Sc 3d, Bi 6s, Bi 6p, Sb 5s and Sb 5p. A shell may have gaps between its marks, so its centre is a mean and needn't be a level. Weight in a distant band can pull a mark far out, and the centre too.", "The shares of the highest filled and the lowest empty state are means over any states that are degenerate with them. Those within 0.3 eV can differ, since a flatter band nearby can outweigh that state.", "The rest of the states lies in shells that aren't named, such as most elements' outer s, or in no orbital, as between the atoms. Most metals' empty p shells aren't projected on, so their neighbours' counts and shares take in part of that weight.", "The d shell of Sc is wide enough to take in part of the neighbours' states, so its weight in the filled states can be too high.", "These states are calculated without spin–orbit coupling, which would split Bi 6p and Sb 5p, and could mix or swap the make-up of the band edges.", "The remaining notes are on the crystal's structure and ground state.", "The ground state's band edges weren't searched for again with spin–orbit coupling, so its gap with that may be too wide. The ground state's two gaps alone don't show whether spin–orbit coupling has inverted the bands.", "Without spin–orbit coupling, the gap in r²SCAN of a compound of Pb, Bi or Po can be far wider than the real one, as it is in PbTe and Bi₂Te₃."], "values": {"filled_shells": {"Sc 3d": {"electrons_per_atom": 1.8, "centre_eV": -2.53, "lower_mark_eV": -6.0, "upper_mark_eV": -0.8}, "Pd 4d": {"electrons_per_atom": 9.3, "centre_eV": -4.1, "lower_mark_eV": -5.1, "upper_mark_eV": -2.7}, "Bi 6s": {"electrons_per_atom": 1.7, "centre_eV": -11.8, "lower_mark_eV": -12.2, "upper_mark_eV": -7.8}, "Bi 6p": {"electrons_per_atom": 3.8, "centre_eV": -3.34, "lower_mark_eV": -5.5, "upper_mark_eV": -1.3}, "Sb 5s": {"electrons_per_atom": 1.6, "centre_eV": -10.29, "lower_mark_eV": -10.7, "upper_mark_eV": -6.1}, "Sb 5p": {"electrons_per_atom": 3.9, "centre_eV": -3.53, "lower_mark_eV": -5.6, "upper_mark_eV": -1.4}}, "shares_within_0.3_eV_of_the_valence_band_top_percent": {"Sc 3d": 69, "Bi 6p": 11, "Sb 5p": 9, "Pd 4d": 4, "the rest": 7}, "shares_within_0.3_eV_of_the_conduction_band_bottom_percent": {"Sc 3d": 65, "Pd 4d": 14, "Sb 5p": 7, "Bi 6p": 6, "the rest": 7}, "shares_of_the_highest_filled_state_percent": {"Sc 3d": 81, "Bi 6p": 6, "Sb 5p": 4, "the rest": 8}, "shares_of_the_lowest_empty_state_percent": {"Sc 3d": 64, "Pd 4d": 16, "Sb 5p": 7, "Bi 6p": 7, "the rest": 6}}, "structure": {"cell": {"a": 11.093, "b": 4.527, "c": 11.1, "beta": 109.48}, "sites": [["Sc", "1a", 0, 0, 0], ["Sc", "1a", 0.2469, 0, 0.751], ["Sc", "1a", 0.4964, 0, 0.4941], ["Sc", "1a", 0.7498, 0, 0.2487], ["Sc", "1b", 0.1231, 0.5, 0.3705], ["Sc", "1b", 0.3723, 0.5, 0.1233], ["Sc", "1b", 0.626, 0.5, 0.8759], ["Sc", "1b", 0.8717, 0.5, 0.6233], ["Pd", "1a", 0.2441, 0, 0.9992], ["Pd", "1a", 0.4985, 0, 0.7486], ["Pd", "1a", 0.7424, 0, 0.4928], ["Pd", "1a", 0.9993, 0, 0.2441], ["Pd", "1b", 0.1223, 0.5, 0.6289], ["Pd", "1b", 0.3721, 0.5, 0.3668], ["Pd", "1b", 0.6293, 0.5, 0.1289], ["Pd", "1b", 0.8788, 0.5, 0.879], ["Bi", "1a", 0.4985, 0, 0.9997], ["Bi", "1a", 0.7491, 0, 0.7482], ["Bi", "1a", 0.9977, 0, 0.4976], ["Bi", "1b", 0.3723, 0.5, 0.6217], ["Sb", "1a", 0.2481, 0, 0.2478], ["Sb", "1b", 0.1237, 0.5, 0.8748], ["Sb", "1b", 0.6223, 0.5, 0.3727], ["Sb", "1b", 0.8745, 0.5, 0.1242]], "relaxed_in": "r²SCAN", "starting_structure": "a calculated one from the Open Quantum Materials Database"}, "ground_state": {"method": "r²SCAN", "program": "our DFT code", "energy_above_hull_meV_per_atom": 1, "magnetic_order": "none"}, "run_times": {"this_property": ["Our DFT code, r²SCAN single point with density of states (24 atoms, 63 k-points, 432-point k-mesh for the density of states): 4.6 min on 16 vCPUs (AMD EPYC)."]}}